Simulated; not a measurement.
{"formula": "Li4CrTaO6", "space_group": "C2", "property": "band gap", "method": {"name": "HSE06, without phonons or spin–orbit coupling, but for the values that name the coupling", "program": "dft", "known_error": "In our tests on 44 magnetic insulators of 3d metals, HSE06 missed the measured gap, mostly an edge of absorption, by 0.7 eV on average, and was usually too wide."}, "notes": ["Whether the gap is direct is judged in the zone of the magnetic cell, which is twice as large as the crystal's primitive cell and folds its bands.", "Excitations within a partly filled d shell can absorb light far below this gap.", "That is with the moments along c, and is only an estimate, since a magnet's band edges may be other states in the two methods.", "The remaining notes are on the crystal's structure and ground state.", "r²SCAN+U can choose the wrong magnetic order, or give one to a crystal that really has none."], "caution": "The crystal's structure or ground state is in some doubt; see the notes after the results.", "structure": {"cell": {"a": 5.108, "b": 8.842, "c": 5.108, "beta": 109.46}, "sites": [["Li", "2a", 0, 0, 0], ["Li", "2a", 0, 0.3168, 0], ["Li", "2a", 0, 0.6754, 0], ["Li", "2b", 0, 0.1611, 0.5], ["Cr", "2b", 0, 0.8292, 0.5], ["Ta", "2b", 0, 0.4951, 0.5], ["O", "4c", 0.2249, 0.6612, 0.7339], ["O", "4c", 0.2465, 0.4861, 0.2709], ["O", "4c", 0.2481, 0.8386, 0.2691]], "relaxed_in": "r²SCAN+U (U = 1 eV on Cr)", "starting_structure": "a calculated one from the Open Quantum Materials Database"}, "values": {"band_gap_eV": 4.85, "gap_type": "indirect, but nearly direct", "least_direct_gap_eV": 4.87, "band_gap_with_spin_orbit_eV": 4.83, "sizes_of_the_largest_moments_within_atomic_spheres_μB": {"Cr": 2.44}}, "ground_state": {"method": "r²SCAN+U", "program": "dft", "energy_above_hull_meV_per_atom": 11, "band_gap_eV": 3.54, "band_gap_with_spin_orbit_eV": 3.52, "magnetic_order": "antiferromagnetic", "kind_of_order_is_decided_in_this_method": false}, "notes_on_the_results": {"notes": ["The gap with spin–orbit coupling is HSE06's, less the 0.02 eV that the coupling takes from the gap in r²SCAN+U on this structure.", "The remaining notes are on the crystal's structure and ground state.", "The magnetic order is undecided, since the lowest states are too close to rank with confidence.", "The gap depends on the order: in r²SCAN+U and on the same k-points, another state, with a net moment of 3.0 μB per formula unit, has a gap that is 0.24 eV narrower."]}, "run_times": {"this_property": ["HSE06 single point with band energies (24 atoms, 30 k-points, bands at 7 k-points, spin-polarised): 38 s on 16 vCPUs (AMD EPYC)."]}}